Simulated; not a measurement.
{"formula": "ScSe2I2", "space_group": "P-1", "property": "Bader charges", "method": {"name": "r²SCAN+rVV10, with Bader's analysis of the density", "program": "our DFT code", "known_error": "In our tests on over 100 crystals, our DFT code's and VASP's mean charges of an element differed by 0.01 e in the median, and by about 0.3 e at most, in perchlorates, where our DFT code's match a calculation with all the electrons."}, "notes": ["A Bader charge is not an oxidation state: in a salt it's usually smaller, and in an alloy it also counts how the atoms share the space.", "Our own script averages the atoms' charges, and gives any maximum of the density on a bond between two like atoms of a non-metal or metalloid to those atoms.", "The values leave out spin–orbit coupling."], "caution": "The crystal's structure or ground state is in some doubt; see the notes after the results.", "values": {"mean_charges_e": {"Sc": 1.76, "Se": -0.28, "I": -0.6}, "mean_basin_volumes_Å3": {"Sc": 11.2, "Se": 30.8, "I": 46.5}}, "structure": {"cell": {"a": 7.453, "b": 7.679, "c": 7.81, "alpha": 62.24, "beta": 86.68, "gamma": 61.21}, "sites": [["Sc", "2i", 0.1528, 0.1892, 0.4971], ["Se", "2i", 0.0587, 0.335, 0.7814], ["Se", "2i", 0.2268, 0.5401, 0.4283], ["I", "2i", 0.1664, 0.7709, 0.7663], ["I", "2i", 0.41, 0.0809, 0.234]], "relaxed_in": "r²SCAN+rVV10", "starting_structure": "a calculated one from the Alexandria database"}, "ground_state": {"method": "r²SCAN+rVV10", "program": "our DFT code", "energy_above_hull_meV_per_atom": 88, "magnetic_order": "none"}, "notes_on_the_results": {"notes": ["The basins leave out 2% of the cell, where the density is under 0.001 electrons per bohr³.", "The remaining notes are on the crystal's structure and ground state.", "At its size, the gap in r²SCAN+rVV10 is typically 20 to 40% too narrow, by our tests, and can be under half the real one."]}, "run_times": {"this_property": ["Our DFT code, r²SCAN+rVV10 single point with Bader charges (10 atoms, 5×5×5 k-mesh): 16 s on 16 vCPUs (Intel Xeon)."]}}